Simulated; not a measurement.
{"formula": "Na3YbCl6", "space_group": "R3", "property": "refractive index and optical absorption", "method": {"name": "r²SCAN+rVV10 by independent particles, moved to HSE06's gap, without excitons, local fields, phonons or spin–orbit coupling", "program": "dft", "known_error": "We have no test on compounds of ytterbium, and in our tests on 54 other crystals with direct gaps over 1.2 eV, it missed the refractive index measured below the gap by 3% on average."}, "notes": ["Spin–orbit coupling, which is left out, splits a partly filled f shell, and may change the gap and this spectrum markedly.", "The onsets share the error of HSE06's gap. We have no test on such magnets, and in our tests on 44 magnetic insulators of 3d metals HSE06 missed the measured gap by 0.7 eV on average.", "The remaining notes are on the crystal's structure and ground state.", "r²SCAN binds trivalent Yb too weakly, by about 0.6 eV for each Yb atom beyond its usual error, and divalent YbCl₂ by 0.4, in our tests against measurement. It also puts Yb's filled 4f levels too high, which narrows the gap of a compound of divalent Yb or closes it.", "Beside the open 4f shell of trivalent Ce, Eu or Yb, the gap in r²SCAN+rVV10 usually opens at the 4f levels, and was 4 to 8 times too narrow in our tests on five oxides.", "With spin–orbit coupling a gap in r²SCAN+rVV10 is usually too narrow, so it needn't be nearer the real one than the gap without.", "r²SCAN+rVV10 can choose the wrong magnetic order, or give one to a crystal that really has none."], "caution": "Some of these results are doubtful; see the notes after them.", "values": {"refractive_index_at_long_wavelengths": 1.6, "electronic_permittivity": 2.55, "refractive_index_at_589_nm": 1.62, "refractive_index_at_589_nm_by_polarisation": {"across c": 1.62, "along c": 1.63}, "birefringence_at_long_wavelengths": 0.007, "birefringence_at_589_nm": 0.01, "abbe_number": 34, "onset_of_direct_absorption_at_1_per_μm_eV": 3.74, "onset_above_band_gap_eV": 0.04, "onset_of_direct_absorption_at_10_per_μm_eV": 3.92, "direct_absorption_at_589_nm_per_μm": 0, "efficiency_of_an_ideal_solar_cell_0.5_μm_thick_by_direct_absorption_percent": 0.4}, "structure": {"cell": {"a": 6.881, "c": 18.278}, "sites": [["Na", "3a", 0, 0, 0], ["Na", "3a", 0, 0, 0.1988], ["Na", "3a", 0, 0, 0.4925], ["Yb", "3a", 0, 0, 0.6915], ["Cl", "9b", 0.0325, 0.3361, 0.7657], ["Cl", "9b", 0.0385, 0.6735, 0.2698]], "relaxed_in": "r²SCAN+rVV10", "starting_structure": "a guess, made by putting other elements into another crystal's structure, and relaxing or resizing it with learned potentials"}, "ground_state": {"method": "r²SCAN+rVV10", "program": "dft", "energy_above_hull_meV_per_atom": 0, "magnetic_order": "antiferromagnetic", "kind_of_order_is_decided_in_this_method": false}, "notes_on_the_results": {"notes": ["The shift to HSE06's gap, of 2.95 eV, is probably set by d or f levels. It would then be false for the other transitions, and this spectrum far from the real one.", "Every transition is moved up by 2.95 eV, which makes the least direct gap 3.70 eV, as in HSE06. That is also its band gap.", "The transition across r²SCAN+rVV10's least direct gap is forbidden or nearly so: its Kane energy 2|p|²/m is under 0.01 eV. No transition at that point up to 3.0 eV higher has a mean Kane energy of 1 eV.", "The polarisations' onsets lie close together: their spread, from where one reaches 1 per μm to where all do, is 0.03 eV.", "Up to 11 eV, the mean ε₂, smoothed by 0.1 eV, has peaks of 0.92 at 4.0 eV, 0.30 at 5.3 eV, 0.25 at 6.2 eV and 5.1 at 10.0 eV.", "The shift exceeds the gap that it corrects, so the strength of the absorption near the edge is uncertain. Where that absorption is strong, the index is uncertain too, even at long wavelengths. In a magnet one shift for all transitions is crude, and those within an ion's own shell, which colour many such crystals, are missing. r²SCAN+rVV10 misplaces the f levels of Yb, so the transitions from or to them are unreliable.", "The remaining notes are on the crystal's structure and ground state.", "The magnetic order is undecided, since the lowest states are too close to rank with confidence.", "The gap depends on the order: in r²SCAN+rVV10 and on the same k-points, another state, with a net moment of 1.0 μB per formula unit, has a gap that is 0.08 eV narrower."]}, "run_times": {"this_property": ["HSE06 single point with band energies (20 atoms, 16 k-points, bands at 2 k-points, spin-polarised): 8.1 min on 16 vCPUs (Intel Xeon).", "r²SCAN+rVV10 single point with independent-particle optics, 2 runs (20 atoms, 98 k-points, spin-polarised): 77 s (1 k-point for the optics, 40 empty bands) and 10 min (101 empty bands, k·p interpolation between the k-points) on 16 vCPUs.", "Together these used 5.3 vCPU-hours."]}}